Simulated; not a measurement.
{"formula": "Na2MoCl6", "space_group": "R-3", "property": "magnetic ground state among collinear orders", "method": {"name": "r²SCAN+U+rVV10 (U = 2.7 eV on Mo)", "program": "dft", "known_error": "On oxides and halides with a U in our tests, it told rightly whether a magnet has a net moment or is an antiferromagnet in 158 of 184, missed measured ordered moments by 0.3 μB on average, and gave an order to 10 of 11 that really have none. Its competing phases and elements may have used any of our builds. Put on one zero, their energies agreed within 0.13 meV per atom in nine of ten, but about one magnetic run in fifty ended in another state."}, "notes": ["The moments are spins alone, and a site's is that within a sphere whose radius is about 0.4 of its atom's shortest bond. That holds only a third to three quarters of a 4d or 5d ion's spin."], "caution": "Some of these results are doubtful; see the notes after them.", "values": {"magnetic_order": "ferromagnetic", "kind_of_order_is_decided_in_this_method": true, "net_moment_μB_per_formula_unit": 2.0, "magnetisation_T": 0.11, "site_moments_μB": {"Mo": 1.46}, "list_of_orders": [{"order": "parallel spins", "energy_meV_per_magnetic_atom": 0}, {"order": "spins opposed in 2/3 of the Mo–Mo pairs at 6.71 Å and 1/3 at 6.83 Å", "energy_meV_per_magnetic_atom": 0.8}, {"order": "spins opposed in none of the Mo–Mo pairs at 6.71 Å and half at 6.83 Å", "energy_meV_per_magnetic_atom": 1.2}, {"order": "spins opposed in 2/3 of the Mo–Mo pairs at 6.71 Å and 2/3 at 6.83 Å", "energy_meV_per_magnetic_atom": 1.6}]}, "structure": {"cell": {"a": 6.714, "c": 16.857}, "sites": [["Na", "6c", 0, 0, 0.3169], ["Mo", "3a", 0, 0, 0], ["Cl", "18f", 0.0282, 0.3061, 0.0821]], "relaxed_in": "r²SCAN+U+rVV10 (U = 2.7 eV on Mo)", "starting_structure": "a calculated one, made by putting other elements into a structure from the Materials Project or the Crystallography Open Database and relaxing it with the learned potential PET-OMat"}, "ground_state": {"method": "r²SCAN+U+rVV10", "program": "dft", "energy_above_hull_meV_per_atom": 20}, "notes_on_the_results": {"notes": ["By their coarse meshes of k-points, the list's energies can be several meV off.", "The crystal lies 20 meV per atom above another structure of this formula, one from Alexandria in space group P2_1/c.", "This is the lowest state found from six collinear starts. The list's distances and energies, per Mo, are from rougher runs with fewer k-points, on the structure relaxed from parallel spins. With the full k-points, and relaxed only where that promised a gain, the best other state lies 0.8 meV per Mo higher. The list leaves out further states, from +2.3 up.", "The electrons with a U may settle in several states, and this is the lowest that a search found in this cell.", "The gap in r²SCAN+U+rVV10 may be too narrow, but a U on Mo or W can also open a gap in a crystal that is really a metal."]}}